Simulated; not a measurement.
{"formula": "Ti4GeSiC2", "space_group": "P-6m2", "property": "plasma frequency and Fermi velocity", "method": {"name": "r²SCAN", "program": "The DFT code and BoltzTraP2 26.3.1", "known_error": "In our tests on 28 metals, its plasma frequencies missed the measured ones by 13% in the median and were mostly too high, most of all in the magnets Fe and FeSn, at 1.7 and 2.6 times the measured."}, "notes": ["BoltzTraP2 interpolated the bands from 2560 irreducible k-points. The sums over the Fermi surface are at 300 K, without spin–orbit coupling. The plasma frequency is Drude's, unscreened. All electrons are taken to have one mean free path λ, which isn't calculated. Correlations that make electrons heavier are left out."], "values": {"plasma_frequency_eV": 4.39, "rms_fermi_velocity_1e5_m_per_s": 4.96, "resistivity_times_mean_free_path_1e-16_ohm_m2": 14.1, "lowest_plasma_frequency_eV": 3.32, "highest_plasma_frequency_eV": 4.84, "resistivity_times_mean_free_path_along_best_axis_1e-16_ohm_m2": 12.1, "resistivity_times_mean_free_path_along_worst_axis_1e-16_ohm_m2": 20.8}, "structure": {"cell": {"a": 3.065, "c": 12.859}, "sites": [["Ti", "2g", 0, 0, 0.3432], ["Ti", "2h", "1/3", "2/3", 0.162], ["Ge", "1a", 0, 0, 0], ["Si", "1d", "1/3", "2/3", 0.5], ["C", "2i", "2/3", "1/3", 0.2515]], "relaxed_in": "r²SCAN", "starting_structure": "a calculated one from the Open Quantum Materials Database"}, "ground_state": {"method": "r²SCAN", "program": "dft", "energy_above_hull_meV_per_atom": 38, "magnetic_order": "none"}, "notes_on_the_results": {"notes": ["The plasma frequency is 4.84 eV in the ab plane and 3.32 along c, with a root mean square of 4.39. On their own k-mesh, these sums have 0.39 states per eV and atom at the Fermi level.", "The resistivity times λ is 12.1 × 10⁻¹⁶ Ω m² in the ab plane and 20.8 along c, with a harmonic mean of 14.1."]}, "run_times": {"this_property": ["r²SCAN single point with band energies, 2 runs (8 atoms, 507 k-points): 14 s (bands at 81 k-points) and 20 s (bands at 144 k-points) on 4 vCPUs (AMD EPYC).", "r²SCAN single point with band energies, 8 runs (8 atoms, 507 k-points): from 9 s (bands at 364 k-points) to 18 s (bands at 1,280 k-points) on 16 vCPUs (AMD EPYC), summing to 1.7 min.", "BoltzTraP2, band interpolation and Boltzmann transport, 5 runs (8 atoms, 6 bands): from 9 s (81 irreducible k-points) to 92 s (2,560 irreducible k-points) on 4 vCPUs (AMD EPYC), summing to 2.4 min.", "Together these used 39 vCPU-minutes."]}}